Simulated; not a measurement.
{"formula": "Cs2H2P2O7", "space_group": "C2/c", "property": "electric field gradients and quadrupole couplings", "method": {"name": "r²SCAN", "program": "dft", "known_error": "In our tests on 74 crystals, 83 quadrupole couplings of various elements lay typically 10% from the measured ones, and within 25% four times in five, though small ones can be far off."}, "notes": ["The gradients are for atoms at rest. Vzz is the tensor's principal value of largest size. A coupling is the size of eQVzz/h, for the isotope's tabulated quadrupole moment Q (Stone, IAEA, INDC(NDS)-0833, 2021). A site's number counts its element's sites in the structure's order.", "Our tests had no ²H. Where water or a CH₃, NH₃ or NH₄ group turns, a measured coupling is an average, and can be far smaller.", "The remaining notes are on the crystal's structure and ground state.", "The gap in r²SCAN is typically 20 to 30% too narrow, by our tests."], "caution": "Some of these results are doubtful; see the notes after them.", "structure": {"cell": {"a": 8.013, "b": 9.005, "c": 11.486, "beta": 90.51}, "sites": [["Cs", "8f", 0.0052, 0.228, 0.0217], ["H", "8f", 0.1919, 0.1986, 0.7382], ["P", "8f", 0.184, 0.4858, 0.7376], ["O", "4e", 0, 0.439, 0.25], ["O", "8f", 0.1872, 0.3426, 0.8054], ["O", "8f", 0.2054, 0.1012, 0.6933], ["O", "8f", 0.2243, 0.4809, 0.611]], "relaxed_in": "r²SCAN", "starting_structure": "a measured one from the Crystallography Open Database"}, "values": {"sites": {"Cs": {"Vzz_1e21_V_per_m2": 4.32, "asymmetry": 0.44, "isotope": "133Cs", "quadrupole_coupling_size_MHz": 0.358, "highest_NQR_line_MHz": 0.075}, "H": {"Vzz_1e21_V_per_m2": 2.05, "asymmetry": 0.17, "isotope": "2H", "quadrupole_coupling_size_MHz": 0.142, "highest_NQR_line_MHz": 0.112}, "P": {"Vzz_1e21_V_per_m2": 6.04, "asymmetry": 0.97}, "O1": {"Vzz_1e21_V_per_m2": 12.9, "asymmetry": 0.54, "Vzz_axis": "at 25° to its shortest bond (to P)", "isotope": "17O", "quadrupole_coupling_size_MHz": 7.96, "highest_NQR_line_MHz": 2.27}, "O2": {"Vzz_1e21_V_per_m2": 8.12, "asymmetry": 0.13, "Vzz_axis": "towards a neighbouring P", "isotope": "17O", "quadrupole_coupling_size_MHz": 5.03, "highest_NQR_line_MHz": 1.5}, "O3": {"Vzz_1e21_V_per_m2": 10.7, "asymmetry": 0.86, "Vzz_axis": "at 38° to the line to its nearest atom, an H", "isotope": "17O", "quadrupole_coupling_size_MHz": 6.62, "highest_NQR_line_MHz": 1.79}, "O4": {"Vzz_1e21_V_per_m2": 7.51, "asymmetry": 0.07, "Vzz_axis": "towards a neighbouring P", "isotope": "17O", "quadrupole_coupling_size_MHz": 4.65, "highest_NQR_line_MHz": 1.39}}}, "ground_state": {"method": "r²SCAN", "program": "dft", "energy_above_hull_meV_per_atom": 0, "magnetic_order": "none"}, "notes_on_the_results": {"notes": ["By Löwdin's projections, O1's p orbital along the axis of Vzz holds 1.48 electrons, and the two across it 1.80 each on average; O2's p orbital along the axis of Vzz holds 1.55 electrons, and the two across it 1.76 each on average; O3's p orbital along the axis of Vzz holds 1.48 electrons, and the two across it 1.78 each on average. These counts move charge from anions to cations, so they compare only between sites with like neighbours, and to about 0.03 electron. In our tests such counts followed large changes of a gradient, but not always those of about 10%.", "Where the asymmetry is near 1, Vzz's sign and axis say little."]}, "run_times": {"this_property": ["r²SCAN single point with electric field gradients (26 atoms, 96 k-points): 10 s on 16 vCPUs (AMD EPYC).", "r²SCAN single point (26 atoms, 96 k-points): 14 s on 16 vCPUs (AMD EPYC).", "Together these used 6.4 vCPU-minutes."]}}